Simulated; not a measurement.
{"formula": "ZnInSn", "space_group": "P-1", "property": "relaxed structure and formation energy", "method": {"name": "r²SCAN", "program": "dft", "known_error": "On alloys and other crystals with few anions or none in our tests, it missed measured formation enthalpies by 0.05 eV per atom and volumes by 1.5% on average. Its competing phases and elements may have used any of our builds. Put on one zero, their energies agreed within 0.13 meV per atom in nine of ten, but about one magnetic run in fifty ended in another state."}, "notes": ["The values with spin–orbit coupling rest on a further run, with no atom moved. All the others leave it out.", "The hull is built from a list of measured and predicted phases of these elements, in the same method. Most of those were relaxed by a learned potential and then loosely by DFT, which in a few left the potential's cell as it was.", "The states at the Fermi level are averaged over about 0.1 eV.", "The crystal's structure is within 0.1 Å of space group C2/m.", "The formation energy is relative to hcp Zn, tetragonal In and grey Sn.", "Our list of phases has no other structure of this formula, so none was compared.", "r²SCAN puts grey tin, the reference for Sn, about 0.1 eV per atom too far below white tin, the metal (against the real difference in Mehl et al., arXiv:2010.07168). So a metal's formation energy can be about 0.1 eV too high for each Sn atom, as our fit to measured intermetallics also finds, with a wide scatter. That changes its energy above the hull only where elemental Sn is a competing phase."], "values": {"formation_energy_eV_per_atom": 0.102, "energy_above_hull_meV_per_atom": 108, "cohesive_energy_eV_per_atom": 2.27, "band_gap_eV": 0.0, "states_at_fermi_level_per_eV_per_atom": 0.36, "unenhanced_sommerfeld_coefficient_mJ_per_K2_per_mol_of_atoms": 0.85, "density_g_per_cm3": 7.17, "volume_Å3_per_atom": 23.07, "magnetic_order": "none", "formation_energy_with_spin_orbit_eV_per_atom": 0.103, "band_gap_with_spin_orbit_eV": 0.0, "states_at_fermi_level_with_spin_orbit_per_eV_per_atom": 0.36, "dimensions_of_bonding": 3, "is_polar": false, "nearest_neighbours_Å": {"Zn–Zn": 2.61, "Zn–Sn": 2.81, "Zn–In": 2.9}, "neighbours": {"Zn": "2 Zn at 2.61 and 2.62 Å, 4 Sn (1 at 2.81, 2 at 2.98 and 1 at 3.05 Å) and 3 In (2 at 2.90 and 1 at 2.91 Å)", "In": "3 Zn (2 at 2.90 and 1 at 2.91 Å), 2 In at 3.03 and 3.13 Å and 4 Sn (1 at 3.19, 1 at 3.20 and 2 at 3.57 Å)", "Sn": "4 Zn (1 at 2.81, 2 at 2.98 and 1 at 3.05 Å), 4 In (1 at 3.19, 1 at 3.20 and 2 at 3.57 Å) and 2 Sn at 3.39 and 3.41 Å"}, "lowest_mixture_of_other_formulas": [{"formula": "ZnIn2", "space_group": "Fm-3m", "share_of_atoms": 0.5, "formation_energy_eV_per_atom": -0.011, "structure_is_from": "Alexandria"}, {"formula": "Sn", "share_of_atoms": 0.333}, {"formula": "Zn", "share_of_atoms": 0.167}], "energy_above_that_mixture_meV_per_atom": 108}, "structure": {"cell": {"a": 4.168, "b": 5.587, "c": 6.587, "alpha": 73.06, "beta": 71.44, "gamma": 89.75}, "sites": [["Zn", "2i", 0.2237, 0.3526, 0.0551], ["In", "2i", 0.4445, 0.7177, 0.6088], ["Sn", "2i", 0.147, 0.8242, 0.2026]], "relaxed_in": "r²SCAN", "before_relaxation": {"source": "a calculated one from the Alexandria database", "space_group": "P-1", "cell": {"a": 4.181, "b": 5.424, "c": 6.653, "alpha": 80.17, "beta": 73.08, "gamma": 88.86}, "sites": [["Zn", "2i", 0.2384, 0.3384, 0.0376], ["In", "2i", 0.4283, 0.7216, 0.6296], ["Sn", "2i", 0.1263, 0.8167, 0.2291]]}}, "notes_on_the_results": {"notes": ["DFT reaches this structure both by itself and after a learned potential has taken the relaxation's first steps. No distortion of lower symmetry was looked for, except any that an order of spins or orbitals brings, so the crystal may be unstable against one.", "No lower state came from starting with parallel or opposed spins."]}, "run_times": {"relaxation_and_ground_state": ["The learned potential PET-MAD, first guess at the structure, which DFT may not use (6 atoms): 13 s on 4 vCPUs (AMD EPYC).", "r²SCAN single point, 6 runs (6 atoms): from 11 s (72 k-points, spin-polarised) to 15 s (288 k-points, light settings) on 4 vCPUs (AMD EPYC), summing to 79 s.", "r²SCAN single point, 10 runs (spin-polarised, light settings): from 6 s (6 atoms, 270 k-points) to 16 s (12 atoms, 135 k-points) on 16 vCPUs (AMD EPYC), summing to 1.7 min.", "r²SCAN relaxation, 6 runs (6 atoms): from 13 s (112 k-points, 6 steps) to 44 s (700 k-points, 12 steps) on 16 vCPUs (AMD EPYC), summing to 2.6 min.", "r²SCAN single point with band energies (6 atoms, 330 k-points, bands at 804 k-points): 13 s on 16 vCPUs (AMD EPYC).", "r²SCAN single point with density of states (6 atoms, 144 k-points, 1,152-point k-mesh for the density of states): 10 s on 16 vCPUs (AMD EPYC).", "r²SCAN+SOC single point with density of states (6 atoms, 144 k-points, 1,152-point k-mesh for the density of states): 42 s on 16 vCPUs (AMD EPYC).", "Together these used 92 vCPU-minutes."]}}